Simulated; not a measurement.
{"property": "core-level binding energies and their shifts (XPS)", "surface": "bare zinc-blende ZnS(110)", "species": "pyridine (pyridine), adsorbed whole. Its N is bonded to 1 Zn of the surface.", "structure_from": "r²SCAN+rVV10 in our DFT code relaxed it, after a search with a learned potential. It's the lowest structure found in which the adsorbate stays whole, and its reactions, which may lead lower, weren't searched for. In that functional it lies at -1.32 eV from the clean slab and the free adsorbate.", "series": ["Core levels after adsorption of pyridine on the bare (110) faces of zinc-blende semiconductors, changing the compound"], "slab": "The slab was cut from the bulk crystal, with 5 atomic layers and a bare, relaxed back. The lowest 2 are held. Here its cell has 30 Zn, 30 S, 5 C, N and 5 H in all, on 1.22 nm², which makes 0.82 of the added species per nm².", "definition": "A binding energy is the energy that takes one electron out of that atom's core shell, with the other electrons relaxed and the nuclei held, as in the main line of an X-ray photoelectron spectrum (XPS). It counts from the clean face's vacuum level, with the substrate's own lines held where they are on the clean face, as spectra are aligned in practice. A measured spectrum counts from the sample's Fermi level, and so lies several eV lower, so it's the distances between the lines here, the substrate's included, that compare with one. A shift is this line less the other, so that a positive one is a higher binding energy. Its initial-state part is the change in the depth of the shell's Kohn–Sham level without a hole, and its final-state part is the rest, which is negative where the hole is better screened. Satellites, multiplets and vibrations are left out.", "method": "Plane-wave PAW DFT in VASP 6.6.1, in r²SCAN, HSE06 and PBEsol, all on that one structure, with a cutoff of 450 eV, real-space projectors, Gaussian smearing of 0.05 eV, a shifted 2×2 mesh, and the Coulomb kernel cut off across the vacuum. The PAW files are Zn, S_GW, C, N_GW and H. Each energy is the difference of two self-consistent total energies, with and without the hole (ΔSCF). The hole is spherical and has no spin, and the rest of the core is frozen. The runs have no spin. The electron leaves the slab. Our own classical correction turns the thin slab, with a hole in every cell, into a thick solid with one hole. It treats the hole as a charge in a layered dielectric (after Komsa and Pasquarello, Phys. Rev. Lett. 110, 095505, 2013), whose permittivity is the slab's own answer to a field in r²SCAN. With a hole the bands' fillings are held, with few or no empty bands, so VASP's warnings of too few bands and of their order are expected. The energy is minimised until a step gains under 3 meV, or for at most 16 steps (twice, if those still gain over 30), in PBEsol from the ground state's orbitals, and then in each other functional from the last one's. That aims at the state which grows out of the ground state, though where the hole pulls an empty level down, electrons can drift into it. HSE06 took one point of that mesh, plus r²SCAN's change from there to the whole mesh. Charges are Bader's, from critic2, and count the hole's own. They're only a rough guide to a shift, since a hole makes its atom's basin swell, and the border between two atoms of one element moves easily. So a species' gain of Bader electrons overstates what the hole draws from the slab, most of all where its atom is bonded to the surface. A bond here is a distance within about 0.4 Å of the sum of two covalent radii.", "scale": "The calculation gives only differences, so each functional is made to match one measured line of each element, which no shift depends on: N 1s at 405.52 eV in NH3 gas (as given by Jana and Herbert, 2023); C 1s at 290.84 eV in CH4 gas (as given by Wang and Chong, 2025); Zn 2p3/2 at 1021.8 eV from the Fermi level in zinc (as given by the X-Ray Data Booklet), with HSE06 made to match r²SCAN on ZnMe2 gas instead; S 2p3/2 at 170.2 eV in H2S gas (as given by Jolly, 1980). ", "known_errors": "Our lab check was on bare and ended faces of Si, Ge, diamond and SiC, small organic molecules on Si and Ge, and bare III–V faces. r²SCAN missed 31 measured shifts between two lines of one element in one sample by 0.12 eV on average, or 25% of their mean size (HSE06 by 0.12 eV and PBEsol by 0.14 eV), and by 0.6 at most, and had the right sign in 24 of the 25 of 0.2 eV or more. It missed 6 distances between lines of unlike elements by 0.17 eV on average, or 0.06% (HSE06 by 0.16 eV and PBEsol by 0.24 eV), and by 0.3 at most. In a change of those from one species or surface to another it missed by 0.23 eV, or 25% of the changes' mean size. That met our own marks. It had no case like this one, with such a species on this sort of substrate, so these values' errors may be larger. The scale of Zn is set in a metallic crystal, and carries over to other materials less well. On such scales r²SCAN's binding energies of gases were off from measurements by -0.1 to +0.1 eV for Sn, -1.2 to -0.3 eV for Ti, -1.1 to -0.3 eV for Cr, +0.3 to +0.4 eV for Fe and +0.2 to +0.9 eV for Co (at most 0.3%), and no other element was tested. A distance between such a line and another element's has that error too, and shifts between like compounds should be surer. On the molecules by which we chose the PAW files, r²SCAN's shifts differed on average from those of all-electron PySCF, whose whole core relaxes, by 0.04 eV for N (1%; 8 molecules; 0.02 eV in the final-state part alone), 0.05 eV for C (1%; 10 molecules; 0.03 eV in the final-state part alone), 0.14 eV for Zn (6%; 3 molecules; 0.29 eV in the final-state part alone) and 0.29 eV for S (6%; 6 molecules; 0.05 eV in the final-state part alone). In tests on a few insulators and semiconductors, a line moved by 0.03 eV on average and 0.16 at most with the holes twice as far apart, at the same coverage (21 holes, in PBEsol); by 0.03 eV on average and 0.10 at most with a thicker slab (9 holes, in PBEsol); by 0.01 eV on average and 0.08 at most with a finer k-mesh (15 holes, in PBEsol); by 0.03 eV on average and 0.13 at most with a cutoff of 600 eV and exact projectors (9 holes, in r²SCAN). Between our thin slabs of one compound, the distance of the substrate's own lines from each other varies by up to about 0.4 eV (0.7 in SrTiO₃). No shift of a surface species from a free molecule was checked against measurements, and such a one also has the error of the face's vacuum level. The lines are for this coverage, and include the field of the species in the other cells. In three PBEsol tests outside metals, a quarter of the coverage moved a line by 0.14 to 0.37 eV, or 14 to 27% of the species' change to the vacuum level. A line also depends on its structure: bonds 0.02 Å shorter moved one molecule's Hf 4f by 0.22 eV.", "substrate": {"about": "Its own lines are of a hole on one atom near the clean slab's middle, which is only 4 Å under its outermost atoms, moved by their initial-state shifts to the mean of that element's atoms there.", "binding_energy_eV": {"Zn 2p3/2": {"r²SCAN": 1027.33, "HSE06": 1027.37, "PBEsol": 1027.2}, "S 2p3/2": {"r²SCAN": 167.08, "HSE06": 167.06, "PBEsol": 167.17}}, "electronic_permittivity_in_the_slab's_middle_in_r²SCAN": 5.5, "change_of_the_vacuum_level_from_the_clean_face's_in_r²SCAN_eV": -1.15}, "lines": [{"line": "N 1s", "atom": "N1", "which_is": "N in pyridine, bonded to 2 C, and to Zn of the surface", "atoms_like_it_with_itself": 1, "bond_lengths_ang": {"C": [1.34, 1.34], "surface Zn": [2.07]}, "height_over_the_clean_face's_outermost_heavy_atom_ang": 1.5, "doubt": "Its energy was slow to settle, probably as electrons drifted into a level that the hole pulls down. So every functional's value may include some or all of that transfer, and a measured line may be split, or lie higher. ", "binding_energy_eV": {"r²SCAN": 405.22, "HSE06": 405.31, "PBEsol": 405.24}, "shifts": [{"from": "free pyridine's N bonded to 2 C", "eV": {"r²SCAN": 0.64, "HSE06": 0.7, "PBEsol": 0.56}, "initial-state_part_in_r²SCAN_eV": 2.39, "final-state_part_in_r²SCAN_eV": -1.75}], "in_r²SCAN": {"bader_charge_without_and_with_the_hole_e": [-1.35, -1.22], "species'_gain_of_bader_electrons_with_the_hole": 0.29, "correction_for_the_hole's_images_already_included_eV": 2.74}}, {"line": "C 1s", "atom": "C2", "which_is": "C in pyridine, bonded to H, N and C", "atoms_like_it_with_itself": 2, "bond_lengths_ang": {"H": [1.08], "N": [1.34], "C": [1.38]}, "height_over_the_clean_face's_outermost_heavy_atom_ang": 2.1, "doubt": "Its energy was slow to settle, probably as electrons drifted into a level that the hole pulls down. So every functional's value may include some or all of that transfer, and a measured line may be split, or lie higher. ", "binding_energy_eV": {"r²SCAN": 291.53, "HSE06": 291.64, "PBEsol": 291.49}, "shifts": [{"from": "free pyridine's C bonded to H, N and C", "eV": {"r²SCAN": 0.19, "HSE06": 0.24, "PBEsol": 0.1}, "initial-state_part_in_r²SCAN_eV": 1.66, "final-state_part_in_r²SCAN_eV": -1.47}], "in_r²SCAN": {"bader_charge_without_and_with_the_hole_e": [0.47, -0.7], "species'_gain_of_bader_electrons_with_the_hole": 0.21, "correction_for_the_hole's_images_already_included_eV": 2.82}}, {"line": "C 1s", "atom": "C3", "which_is": "C in pyridine, bonded to H and 2 C", "atoms_like_it_with_itself": 3, "bond_lengths_ang": {"H": [1.08], "C": [1.38, 1.39]}, "height_over_the_clean_face's_outermost_heavy_atom_ang": 3.2, "doubt": "Its energy was slow to settle, probably as electrons drifted into a level that the hole pulls down. So every functional's value may include some or all of that transfer, and a measured line may be split, or lie higher. ", "binding_energy_eV": {"r²SCAN": 290.81, "HSE06": 290.88, "PBEsol": 290.82}, "shifts": [{"from": "free pyridine's C bonded to H and 2 C (the one at 290.70 eV in r²SCAN, 1.39 and 1.39 Å from its heavy neighbours)", "eV": {"r²SCAN": 0.11, "HSE06": 0.14, "PBEsol": 0.01}, "initial-state_part_in_r²SCAN_eV": 1.41, "final-state_part_in_r²SCAN_eV": -1.3}], "in_r²SCAN": {"bader_charge_without_and_with_the_hole_e": [0.03, -1.24], "species'_gain_of_bader_electrons_with_the_hole": 0.21, "range_of_the_like_atoms'_initial-state_shifts_from_this_one_eV": [0.0, 0.31], "correction_for_the_hole's_images_already_included_eV": 2.9}}, {"line": "Zn 2p3/2", "atom": "Zn4", "which_is": "surface Zn bonded to 3 S, and to N of the species", "atoms_like_it_with_itself": 1, "bond_lengths_ang": {"S": [2.3, 2.3, 2.34], "species N": [2.07]}, "height_over_the_clean_face's_outermost_heavy_atom_ang": -0.2, "binding_energy_eV": {"r²SCAN": 1027.04, "HSE06": 1027.08, "PBEsol": 1026.97}, "shifts": [{"from": "the substrate's own line", "eV": {"r²SCAN": -0.29, "HSE06": -0.28, "PBEsol": -0.24}, "initial-state_part_in_r²SCAN_eV": -0.53, "final-state_part_in_r²SCAN_eV": 0.24}], "in_r²SCAN": {"bader_charge_without_and_with_the_hole_e": [1.0, 1.5], "correction_for_the_hole's_images_already_included_eV": 2.44}}], "agreement_of_the_functionals": {"shifts_whose_sign_they_agree_on": 2, "shifts_whose_sign_they_disagree_on": 0, "other_shifts_within_0.1_eV_of_zero_in_one_or_more": 2, "their_mean_span": "0.11 eV, or 37% of the shifts' mean size"}, "clean_face's_top_atoms'_binding_energies_in_r²SCAN_eV": ["Zn bonded to 3 S, 0.5 Å deep: 1027.67", "Zn bonded to 4 S, 2.0 Å deep: 1027.29"], "structure": {"about": "In Å, with z along the outward normal. The atoms with lines are numbered, and the rest of the species and the slab's nearest atoms follow.", "cell_ang": [[11.391, 0.0, 0.0], [0.0, 10.739, 0.0], [0.0, 0.0, 23.0]], "atoms": ["N1 0.00 0.00 0.00", "C2 1.15 0.37 0.57", "C3 1.19 1.15 1.71", "Zn4 0.00 -1.16 -1.71", "C 0.00 1.57 2.28", "C -1.15 0.41 0.55", "C -1.20 1.19 1.69", "H 0.00 2.19 3.17", "H 2.15 1.44 2.13", "H 2.06 0.03 0.09", "H -2.06 0.08 0.05", "H -2.15 1.50 2.08", "S -1.91 -2.44 -1.54", "S 1.90 -2.44 -1.54", "S 0.00 0.33 -3.53", "Zn -3.80 -1.39 -2.11", "Zn 3.79 -1.39 -2.11", "S -1.91 2.98 -1.55", "S 1.90 2.98 -1.55", "Zn -1.88 -3.62 -3.50", "Zn 1.87 -3.62 -3.50"]}, "run_times": ["the ground state of a slab in VASP, in PBEsol and then r²SCAN, with its answer to a field (71 atoms): 451 s on 16 vCPUs (AMD EPYC).", "the ground state of a slab in VASP, in PBEsol and then r²SCAN and then HSE06 (71 atoms): 685 s on 16 vCPUs (AMD EPYC).", "a core hole of a slab in VASP, in PBEsol and then r²SCAN, 4 runs (71 atoms): 403 to 536 s each on 16 vCPUs (AMD EPYC, Intel Xeon).", "a core hole of a slab in VASP, in PBEsol and then r²SCAN and then HSE06, 4 runs (71 atoms): 640 to 854 s each on 16 vCPUs (AMD EPYC, Intel Xeon)."]}